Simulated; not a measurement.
{"material": "AlN with Zn on 2.08% of the cation sites and O on 2.08% of the anion sites, stress-free", "wanted": "its permittivity, stiffness and piezoelectric constants", "series": ["AlN with 1 X on cation sites and 1 O on anion sites, in a cell of 48 formula units, stress-free: the element X changes", "Wurtzites with 1 Zn on cation sites and 1 O on anion sites, in a cell of 48 formula units, stress-free: the host changes", "AlN with n Zn on cation sites and n O on anion sites, in a cell of 48 formula units, stress-free: the number n changes"], "method": "Plane-wave PAW DFT in our DFT code, at 0 K, in a neutral periodic cell of 48 formula units, Al47ZnN47O, with a smooth cutoff centred at 570 eV (510 in HSE06). Structures were searched with the learned potential PET-MAD, and relaxed on the forces of r²SCAN+rVV10. The cations are in one fixed quasi-random arrangement. Vacancies and guest anions are on the lowest sites that a search of the stress-free phase found. The cell's a and c are relaxed, and it keeps its hexagonal shape. Values in r²SCAN, PBEsol, LDA and HSE06 are each relaxed again in that functional, on its own lattice. Gaps are between the last filled and the first empty level on four k-points that include Γ, after a search for lower electronic states. Optical permittivities and Born charges are by perturbation theory, on k-points that our DFT code refines. The ions' harmonic response, the stiffness and the Berry phases are by finite differences on the k-point (¼, ¼, ¼), and in HSE06 on those four points.", "definitions": "Permittivities are relative and at fixed strain, stiffnesses are at fixed field, and piezoelectric constants are the proper ones. All are those of one domain, with no part from moving walls, hopping defects or a change of phase. Axis 3 is c, from a cation to the anion that it bonds along c, and the tensors are averaged about it. d33f = e33/C33 and e31f = e31 − e33·C13/C33 are a clamped film's, kt² = e33²/(e33² + ε₀·ε33·C33), and the sound speed is the longitudinal one at open circuit. The effective polar frequency is that at which one vibration with all the Born charges' strength would give the ions' part of the permittivity. The shifts are means along axis 3, for a field or a strain along it, and linearity is tested only there. Coordinations are Hoppe's effective ones.", "known_errors": ["Mean errors of r²SCAN+rVV10 against measurements at room temperature, with marks that were set beforehand: undoped wurtzites' stiffness, 5% on 15 values (mark 10%); undoped wurtzites' piezoelectric constants, 17% on 6 values (mark 20%); undoped wurtzites' static permittivity, 8% on 5 values (mark 15%); AlScN's stiffness, 5% on 14 values (mark 10%) and 8% on 6 changes with doping (mark 50%); AlScN's piezoelectric constants e, 10% on 11 values (mark 20%) and 22% on 2 changes with doping (mark 50%); AlScN's piezoelectric constants d, 13% on 7 values (mark 30%); d33 in wurtzite alloys other than AlScN, 57% on 4 values (mark 30%), which misses; their gain in d33, 37% on 6 changes with doping (mark 50%); AlN alloys' coupling, 36% on 7 values (mark 30%) and 65% on 2 changes with doping (mark 50%), which misses; AlN alloys' sound speed, 6% on 5 values (mark 7%) and 20% on 3 changes with doping (mark 50%); AlN alloys' static permittivity, 19% on 8 values (mark 20%); wurtzites' optical permittivity, 12% on 11 values (mark 10%) and 37% on 5 changes with doping (mark 50%), which misses.", "For AlN and its alloys alone, the sizes were off by these amounts: static permittivity −35 to +15% (9 values); constants e −13 to +24% (14 values); constants d −22 to +28% (9 values); coupling −4 to +94% (7 values); stiffness −16 to +14% (19 values); optical permittivity −6 to −3% (3 values).", "Most alloys' measured values are films' or resonators', and laboratories differ by up to about half, so that error may not all be the method's. Strained films, GaN's piezoelectric constants and hosts other than AlN, GaN and ZnO weren't checked against measurements.", "Against denser k-meshes, in three alloys, the semilocal permittivities, stiffnesses and e33 moved by 0.2% at most, and the shears' e by under 2%.", "In 8 polar cells VASP, along our DFT code's patterns of shifts, differed on average by 12.6% in the ions' part of ε33, 1.2% in e33 and 0.3% in C33.", "In 12 nitride alloys, the standard deviation between two or three quasi-random arrangements was 0 to 8% in e33, 1 to 12% in d33f and 0 to 5% in ε33."], "phases": {"wurtzite": {"static_permittivity_33": {"r²SCAN+rVV10": 9.17, "r²SCAN": 9.19, "PBEsol": 9.82, "LDA": 9.55, "HSE06": 9.17}, "static_permittivity_11": {"r²SCAN+rVV10": 7.79, "r²SCAN": 7.81, "PBEsol": 8.3, "LDA": 8.1, "HSE06": 7.76}, "optical_permittivity_33": {"r²SCAN+rVV10": 4.38, "r²SCAN": 4.37, "PBEsol": 4.77, "LDA": 4.67, "HSE06": 4.3}, "optical_permittivity_11": {"r²SCAN+rVV10": 4.19, "r²SCAN": 4.17, "PBEsol": 4.54, "LDA": 4.45, "HSE06": 4.12}, "e33_C_per_m2": {"r²SCAN+rVV10": 1.5, "r²SCAN": 1.45, "PBEsol": 1.57, "LDA": 1.63, "HSE06": 1.52}, "e31_C_per_m2": {"r²SCAN+rVV10": -0.58, "r²SCAN": -0.56, "PBEsol": -0.62, "LDA": -0.65, "HSE06": -0.59}, "e15_C_per_m2": {"r²SCAN+rVV10": -0.32, "r²SCAN": -0.3, "PBEsol": -0.34, "LDA": -0.36, "HSE06": -0.32}, "d33_pm_per_V": {"r²SCAN+rVV10": 5.1, "r²SCAN": 4.9, "PBEsol": 6.0, "LDA": 5.9, "HSE06": 5.3}, "d31_pm_per_V": {"r²SCAN+rVV10": -2.1, "r²SCAN": -2.0, "PBEsol": -2.5, "LDA": -2.5, "HSE06": -2.2}, "d15_pm_per_V": {"r²SCAN+rVV10": -2.6, "r²SCAN": -2.5, "PBEsol": -3.1, "LDA": -3.2, "HSE06": -2.7}, "d33f_pm_per_V": {"r²SCAN+rVV10": 3.93, "r²SCAN": 3.82, "PBEsol": 4.49, "LDA": 4.44, "HSE06": 4.03}, "e31f_C_per_m2": {"r²SCAN+rVV10": -1.01, "r²SCAN": -0.96, "PBEsol": -1.1, "LDA": -1.14, "HSE06": -1.03}, "thickness_coupling_kt2_percent": {"r²SCAN+rVV10": 6.8, "r²SCAN": 6.4, "PBEsol": 7.5, "LDA": 7.9, "HSE06": 7.0}, "C33_GPa": {"r²SCAN+rVV10": 381, "r²SCAN": 380, "PBEsol": 351, "LDA": 368, "HSE06": 377}, "C11_GPa": {"r²SCAN+rVV10": 401, "r²SCAN": 400, "PBEsol": 372, "LDA": 390, "HSE06": 400}, "C12_GPa": {"r²SCAN+rVV10": 139, "r²SCAN": 136, "PBEsol": 135, "LDA": 142, "HSE06": 139}, "C13_GPa": {"r²SCAN+rVV10": 107, "r²SCAN": 105, "PBEsol": 106, "LDA": 112, "HSE06": 109}, "C44_GPa": {"r²SCAN+rVV10": 120, "r²SCAN": 121, "PBEsol": 109, "LDA": 113, "HSE06": 120}, "sound_speed_along_c_km_per_s": {"r²SCAN+rVV10": 11.06, "r²SCAN": 11.05, "PBEsol": 10.7, "LDA": 10.85, "HSE06": 11.02}, "gap_eV": {"r²SCAN+rVV10": 4.55, "r²SCAN": 4.56, "PBEsol": 3.83, "LDA": 4.11, "HSE06": 5.34}, "lattice_constants_A": {"r²SCAN+rVV10": [3.106, 4.978], "r²SCAN": [3.11, 4.984], "PBEsol": [3.115, 4.988], "LDA": [3.09, 4.949], "HSE06": [3.107, 4.973]}, "what_explains_them_in_r²SCAN+rVV10": {"c_over_a": 1.603, "mean_u": 0.3813, "least_and_most_buckling_of_a_column_A": [0.54, 0.61], "volume_per_cation_site_A3": 20.79, "density_g_per_cm3": 3.341, "by_element": {"Al": {"coordination": 4.0, "bond_A": 1.888, "bader_charge_e": 2.5, "born_charge_11_33_e": [2.53, 2.68], "shift_against_N_pm_per_MV_per_cm": 0.21, "shift_against_N_pm_per_percent_of_strain": 0.93}, "Zn": {"coordination": 3.6, "bond_A": 1.994, "bader_charge_e": 1.1, "born_charge_11_33_e": [1.74, 1.96], "shift_against_N_pm_per_MV_per_cm": 0.21, "shift_against_N_pm_per_percent_of_strain": 1.5}, "N": {"coordination": 4.0, "bond_A": 1.889, "bader_charge_e": -2.49, "born_charge_11_33_e": [-2.52, -2.67]}, "O": {"coordination": 3.4, "bond_A": 1.895, "bader_charge_e": -1.73, "born_charge_11_33_e": [-2.3, -2.47], "shift_against_N_pm_per_MV_per_cm": -0.02, "shift_against_N_pm_per_percent_of_strain": 0.04}}, "vacancies'_and_guest_anions'_sites": [{"what": "O", "bonded_sites": ["Al", "Al", "Al", "Zn"], "nearest_dopant_A": 1.9}], "effective_polar_frequency_11_33_per_cm": [671, 617], "ions'_part_of_the_permittivity_33": {"linear": 4.79, "between fields of ±1 MV/cm": 4.79}, "with_the_ions_clamped": {"e33_C_per_m2": -0.44, "C33_GPa": 471}, "ions'_part_of_e33_C_per_m2": {"linear": 1.94, "between strains of ±0.5%": 1.94}}}}, "changes": {"from": "AlN, stress-free", "the wurtzite phase's static permittivity along c": {"r²SCAN+rVV10": 0.02, "r²SCAN": 0.02, "PBEsol": 0.03, "LDA": 0.02, "HSE06": 0.02, "methods_agree_on_the_sign": "too close to tell"}, "the wurtzite phase's e33, in C/m²": {"r²SCAN+rVV10": -0.01, "r²SCAN": -0.01, "PBEsol": -0.02, "LDA": -0.01, "HSE06": -0.01, "methods_agree_on_the_sign": "too close to tell"}, "the wurtzite phase's d33 with its plane clamped, in pm/V": {"r²SCAN+rVV10": 0.01, "r²SCAN": 0.01, "PBEsol": 0.01, "LDA": 0.01, "HSE06": 0.01, "methods_agree_on_the_sign": "too close to tell"}, "the wurtzite phase's thickness coupling kt², in %": {"r²SCAN+rVV10": 0.0, "r²SCAN": 0.0, "PBEsol": -0.1, "LDA": 0.0, "HSE06": -0.1, "methods_agree_on_the_sign": "too close to tell"}, "the wurtzite phase's C33, in GPa": {"r²SCAN+rVV10": -3, "r²SCAN": -4, "PBEsol": -3, "LDA": -3, "HSE06": -4, "methods_agree_on_the_sign": "yes"}}, "r²SCAN+rVV10_structure_of_the_wurtzite_phase": {"cell_A": [[9.318, 0.0, 0.0], [0.0, 10.759, 0.0], [0.0, 0.0, 9.955]], "fractional_positions": {"Al": "0.9991 0.0001 0.0007; 0.1663 0.2504 0.9999; 0.0001 0.1673 0.2496; 0.1662 0.4166 0.2500; 0.9969 0.0008 0.5003; 0.1675 0.2512 0.5001; 0.0006 0.1665 0.7496; 0.1665 0.4169 0.7497; 0.9997 0.4998 0.9997; 0.1662 0.7492 0.0008; 0.9988 0.6661 0.2499; 0.1660 0.9163 0.2448; 0.9990 0.4998 0.5001; 0.1652 0.7466 0.5001; 0.9994 0.6668 0.7499; 0.1670 0.9168 0.7534; 0.3336 0.0001 0.9993; 0.5003 0.2504 0.9999; 0.3331 0.1677 0.2498; 0.5000 0.4165 0.2498; 0.4994 0.2512 0.4993; 0.3330 0.1667 0.7516; 0.4997 0.4166 0.7495; 0.3331 0.4999 0.9997; 0.5001 0.7494 0.9999; 0.3339 0.6663 0.2497; 0.5007 0.9159 0.2498; 0.3330 0.5002 0.4995; 0.5011 0.7498 0.5001; 0.3333 0.6671 0.7495; 0.4998 0.9163 0.7517; 0.6668 0.0002 0.9998; 0.8331 0.2497 0.9996; 0.6663 0.1666 0.2499; 0.8330 0.4163 0.2496; 0.6666 0.9992 0.4995; 0.8333 0.2493 0.4997; 0.6661 0.1665 0.7493; 0.8332 0.4162 0.7498; 0.6666 0.4998 0.9996; 0.8329 0.7500 0.9997; 0.6662 0.6662 0.2500; 0.8322 0.9165 0.2501; 0.6672 0.4995 0.5000; 0.8321 0.7497 0.5000; 0.6664 0.6662 0.7499; 0.8331 0.9165 0.7496", "Zn": "0.3464 0.0066 0.5062", "N": "0.9997 0.0000 0.1920; 0.1655 0.2505 0.1898; 0.0013 0.1654 0.4406; 0.1653 0.4183 0.4407; 0.0014 0.9989 0.6892; 0.1665 0.2504 0.6911; 0.9998 0.1661 0.9404; 0.1663 0.4170 0.9404; 0.9995 0.5001 0.1904; 0.1663 0.7495 0.1921; 0.9989 0.6666 0.4407; 0.9996 0.5003 0.6907; 0.1660 0.7514 0.6891; 0.9998 0.6666 0.9406; 0.1652 0.9158 0.9440; 0.3324 0.9995 0.1921; 0.5007 0.2503 0.1899; 0.3324 0.1767 0.4365; 0.5004 0.4183 0.4405; 0.3323 0.9994 0.7040; 0.4996 0.2501 0.6906; 0.3332 0.1676 0.9427; 0.4998 0.4170 0.9403; 0.3330 0.4999 0.1907; 0.4997 0.7488 0.1898; 0.3323 0.6682 0.4406; 0.5093 0.9108 0.4365; 0.3329 0.5005 0.6903; 0.5001 0.7497 0.6911; 0.3325 0.6667 0.9404; 0.5009 0.9160 0.9427; 0.6671 0.0004 0.1899; 0.8333 0.2497 0.1906; 0.6666 0.1665 0.4408; 0.8335 0.4157 0.4405; 0.6667 0.9997 0.6907; 0.8337 0.2494 0.6904; 0.6666 0.1667 0.9401; 0.8333 0.4163 0.9405; 0.6667 0.4997 0.1903; 0.8329 0.7501 0.1906; 0.6673 0.6651 0.4407; 0.8347 0.9163 0.4407; 0.6668 0.4996 0.6907; 0.8330 0.7499 0.6906; 0.6668 0.6663 0.9405; 0.8336 0.9167 0.9404", "O": "0.1511 0.9085 0.4337"}}, "run_times": ["one phase's search with PET-MAD, and its r²SCAN+rVV10 relaxations in our DFT code, 2 runs (96 atoms): 626 to 780 s each on 8 vCPUs (AMD EPYC, Intel Xeon).", "r²SCAN+rVV10 relaxations and responses to fields and strains, for 1 phase, in our DFT code (96 atoms): 1,344 s on 16 vCPUs (Intel Xeon).", "the phases relaxed again in r²SCAN, in our DFT code, with steps from PET-MAD (96 atoms): 44 s on 8 vCPUs (AMD EPYC 9755).", "r²SCAN relaxations and responses to fields and strains, for 1 phase, in our DFT code (96 atoms): 661 s on 16 vCPUs (AMD EPYC 9755).", "the phases relaxed again in PBEsol, in our DFT code, with steps from PET-MAD (96 atoms): 37 s on 8 vCPUs (Intel Xeon).", "PBEsol relaxations and responses to fields and strains, for 1 phase, in our DFT code (96 atoms): 676 s on 16 vCPUs (AMD EPYC 9755).", "the phases relaxed again in LDA, in our DFT code, with steps from PET-MAD (96 atoms): 74 s on 8 vCPUs (Intel Xeon).", "LDA relaxations and responses to fields and strains, for 1 phase, in our DFT code (96 atoms): 445 s on 16 vCPUs (Intel Xeon).", "HSE06 relaxations and responses to fields and strains, for 1 phase, in our DFT code (96 atoms): 4,269 s on 16 vCPUs (Intel Xeon)."]}